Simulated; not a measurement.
{"material": "amorphous Ta₅₂Ba₁₉Ti₁₇Nb₁₂ oxide", "nominal_atomic_percent": {"Ba": 6.07, "Nb": 3.83, "O": 68.05, "Ta": 16.61, "Ti": 5.43}, "how_its_cells_were_made": "The learned potential PET-MAD-S 1.6 cooled 6 melts of about 98 atoms (starting temperature 3800 to 4300 K) at 83 to 95 K/ps, with its pressure corrected to DFT's, to 45% of their starting temperature, and then to 300 K in a few ps. VASP, in r²SCAN+rVV10 without spin, then relaxed each glass's atoms and volume at 0 K. Springs kept the hot anions from pairing. So fast a quench leaves more disorder than a real glass has, and the composition may really crystallise or unmix.", "cell": "Number 5 of 6. One cell's values scatter about the glass's.", "atoms_in_the_cell": {"Ba": 6, "Nb": 4, "O": 68, "Ta": 16, "Ti": 6}, "structure": {"method": "A learned potential's quench, last relaxed in r²SCAN+rVV10 by our DFT code.", "cubic_cell_side_angstrom": 11.386, "positions_angstrom": {"Ba": [[6.37, 6.91, 1.63], [8.7, 3.58, 10.99], [5.65, 9.35, 8.02], [1.78, 6.04, 5.56], [1.75, 11.29, 9.06], [5.84, 0.15, 3.2]], "Nb": [[2.61, 2.11, 3.48], [11.11, 1.18, 4.21], [3.31, 8.56, 3.15], [6.57, 6.63, 5.59]], "O": [[9.04, 4.78, 2.63], [6.72, 5.23, 10.96], [8.54, 8.13, 0.71], [9.85, 0.94, 5.48], [6.56, 8.56, 5.8], [10.46, 4.81, 7.45], [9.26, 4.0, 4.93], [4.01, 1.45, 4.68], [0.02, 7.34, 7.46], [5.6, 3.17, 3.59], [9.73, 8.96, 5.56], [5.28, 10.43, 0.9], [10.68, 10.45, 1.35], [9.93, 6.52, 9.85], [7.31, 10.84, 5.12], [7.66, 7.49, 3.95], [3.42, 10.95, 6.54], [4.01, 3.38, 6.45], [0.75, 5.31, 3.05], [4.64, 5.94, 5.41], [6.98, 7.61, 9.84], [9.01, 8.58, 8.34], [6.55, 5.42, 3.83], [5.05, 4.26, 8.76], [1.93, 4.89, 7.91], [10.03, 2.07, 2.93], [3.09, 3.96, 3.94], [1.23, 1.07, 2.52], [1.48, 8.72, 2.23], [0.12, 4.26, 9.97], [10.8, 10.41, 8.58], [9.2, 9.79, 10.56], [3.19, 6.64, 3.24], [5.82, 2.05, 0.07], [4.44, 4.7, 1.58], [3.69, 8.22, 0.87], [5.07, 8.85, 3.21], [8.52, 11.12, 7.35], [10.96, 3.75, 1.04], [2.63, 8.58, 4.99], [2.19, 5.9, 0.59], [5.94, 1.12, 6.77], [1.62, 1.03, 5.11], [0.8, 1.56, 10.85], [0.81, 9.89, 6.58], [8.36, 9.85, 2.9], [1.37, 6.88, 9.68], [2.75, 3.53, 10.22], [8.42, 2.55, 7.19], [2.02, 3.33, 1.66], [3.98, 1.83, 2.15], [9.42, 1.39, 9.79], [4.47, 11.14, 10.06], [4.39, 6.48, 9.91], [7.08, 11.07, 9.51], [7.61, 1.97, 4.44], [6.71, 4.16, 5.85], [2.85, 10.54, 3.4], [0.27, 10.62, 3.99], [7.81, 4.85, 8.5], [3.14, 1.82, 8.09], [6.02, 6.7, 7.49], [0.57, 3.0, 4.19], [7.2, 3.31, 1.86], [7.69, 11.31, 0.75], [2.21, 10.77, 0.54], [3.08, 8.97, 9.89], [8.29, 6.21, 6.21]], "Ta": [[6.27, 5.71, 9.23], [1.15, 3.22, 11.27], [2.94, 7.21, 10.69], [2.58, 5.13, 2.25], [7.85, 1.09, 6.11], [8.1, 9.15, 4.64], [7.6, 3.82, 3.72], [6.11, 0.27, 11.03], [10.51, 8.97, 7.28], [9.07, 11.16, 9.17], [8.74, 4.41, 6.79], [10.71, 3.96, 2.88], [0.0, 5.8, 8.89], [2.04, 10.45, 5.31], [1.0, 10.51, 2.07], [3.31, 3.71, 8.41]], "Ti": [[4.18, 1.38, 6.51], [8.7, 7.95, 10.18], [8.9, 9.93, 1.11], [4.99, 4.2, 5.08], [5.33, 3.13, 1.67], [3.72, 9.98, 11.37]]}}, "density": {"method": "The volume that VASP's r²SCAN+rVV10 gave after the learned potential's quench.", "known_error": "It was 4% from the measured density (root mean square) in 45 oxide glasses and dense films.", "g_per_cm3": 6.15}, "thermal_conductivity": {"method": "Calculated by the harmonic theory of Allen and Feldman, in r²SCAN+rVV10 without spin, by our plane-wave PAW DFT code. That relaxed the cell's atoms again at its volume, to 0.003 eV/Å, and found its force constants by perturbation theory, at 500 eV and Γ. They were interpolated to 4×4×4 wavevectors, with the long-ranged forces of the Born charges. A mode's diffusivity sums its couplings to the others by the heat flux, and we gave that sum's delta function a Gaussian's standard deviation of 1.1 meV, which is four spacings of the lower half of the modes. The modes have Bose–Einstein statistics, and the structure is frozen at every temperature. Anharmonicity, the long free paths of sound waves, any electrons' heat and a film's interfaces are left out.", "known_error": "It usually reads low, and it failed its check on films. For about 55 bulk oxide glasses at room temperature, it gave a median 0.8 of the measured value, and 0.65 to 1.1 for eight in ten. About a quarter of those were measured as diffusivities, which we multiplied by our own heat capacities. For 19 oxide and nitride films the median was 0.8 too, but that range was 0.5 to 1.6, and it predicted the changes between one laboratory's films no better than assuming none. In–Zn and In–Ga–Zn oxides read 0.45 to 0.75, and no oxide of Hf or Zr could be checked. Other temperatures are nearly unchecked, and the cold values can be much lower still, as Si₃N₄'s was at 100 K.", "at_300_k_w_per_m_k": 0.621, "along_x_y_and_z_at_300_k_w_per_m_k": [0.636, 0.612, 0.616], "by_temperature_w_per_m_k": {"100 K": 0.329, "150 K": 0.439, "200 K": 0.519, "250 K": 0.578, "300 K": 0.621, "400 K": 0.677, "500 K": 0.709, "600 K": 0.729}}, "dielectric_response": {"method": "Perturbation theory in r²SCAN+rVV10 by our DFT code, on a shifted 2×2×2 mesh, with the ions' part from the harmonic modes at Γ. One soft mode can dominate that part in a cell.", "known_error": "These weren't themselves checked against measurements. In 356 oxide cells both constants were a median 2% above those of a method in VASP, whose static constant erred by about 25% against measured oxides. That one was 1.6 to 1.8 times too high for five of nine films with much La or Zr, and only 0.4 to 0.6 of the four highest measured constants, those of Nb₂O₅, SrTa₂O₆, LaLuO₃ and a bismuth borate.", "electronic_dielectric_constant": 4.12, "static_dielectric_constant": 18.4, "mean_born_charges_e": {"Ba": 2.9, "Nb": 5.43, "O": -2.42, "Ta": 6.07, "Ti": 4.68}}, "run_times": ["r²SCAN+rVV10 relaxation, perturbation theory with a field and Allen–Feldman sums in our DFT code (100 atoms): 536 s on 16 vCPUs (AMD EPYC)."]}